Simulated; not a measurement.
{"formula": "CoPd8", "space_group": "I4/mmm", "property": "orbital make-up of the electronic states", "method": {"name": "r²SCAN, with Löwdin's projections of the states", "program": "our DFT code", "known_error": "In our tests on 61 crystals, our DFT code and VASP agreed within 0.05 eV on a centre and 1 point on a share nine times in ten, but another choice of orbitals often changes a share by 10 to 60% of itself, and typically moves a centre by 0.1 eV, or by 0.3 for an early metal's d and 0.7 for a metal's p."}, "notes": ["Our DFT code projects the states on free atoms' orbitals, made orthogonal by Löwdin's method, and our own script averages over energy, so counts and shares are approximate.", "A shell's centre is the mean energy of the middle 80% of its filled states, over all its element's atoms, and its marks are the means around their 10% and 90% points. Its count includes its share of the bonds, so a formally empty shell has one too.", "Energies are from the Fermi level, and states are counted down to −12 eV. A shell may have gaps between its marks, so its centre is a mean and needn't be a level. Weight in a distant band can pull a mark far out, and the centre too.", "Densities of states are of both spins, and are converged to about 5%, except beside narrow peaks and in dips. Those at the Fermi level are averaged over about 0.1 eV, so beside a steep edge they take in its tail.", "The rest of the states lies in shells that aren't named, such as most elements' outer s, or in no orbital, as between the atoms. Most metals' empty p shells aren't projected on, so their neighbours' counts and shares take in part of that weight.", "The remaining notes are on the crystal's structure and ground state.", "r²SCAN can give a metal moments that are too large, or that the real one lacks, and can choose the wrong order."], "values": {"filled_shells": {"Co 3d": {"electrons_per_atom": 7.5, "centre_eV": -2.74, "lower_mark_eV": -4.8, "upper_mark_eV": -0.6}, "Pd 4d": {"electrons_per_atom": 9.3, "centre_eV": -2.66, "lower_mark_eV": -4.8, "upper_mark_eV": -0.6}}, "states_at_the_fermi_level_per_eV_per_atom": 0.97, "mean_states_per_eV_per_atom_in_ranges_from_the_fermi_level": {"−1.5 to 0 eV": 1.71, "−0.3 to 0 eV": 1.23, "0 to 0.3 eV": 0.79, "0 to 1.5 eV": 0.57}, "shares_at_the_fermi_level_percent": {"Pd 4d": 82, "Co 3d": 9, "the rest": 8}, "states_at_the_fermi_level_per_eV_per_atom_of_its_element": {"Co 3d": 0.8, "Pd 4d": 0.9}}, "structure": {"cell": {"a": 8.248, "c": 3.873}, "sites": [["Co", "2a", 0, 0, 0], ["Pd", "8h", 0.3368, 0.3368, 0], ["Pd", "8i", 0.3296, 0, 0]], "relaxed_in": "r²SCAN", "starting_structure": "a calculated one from the Open Quantum Materials Database"}, "ground_state": {"method": "r²SCAN", "program": "our DFT code", "energy_above_hull_meV_per_atom": 0, "magnetic_order": "ferromagnetic"}, "notes_on_the_results": {"notes": ["Within 1.5 eV of the Fermi level the density of states, per eV and atom and averaged over about 0.1 eV, is highest (2.10) at −0.80 eV. Within 1.5 eV of the Fermi level it is lowest (0.28) at the upper end of that range."]}, "run_times": {"this_property": ["Our DFT code, r²SCAN single point with density of states (9 atoms, 10×10×10 k-mesh, 19×19×19 k-mesh for the density of states, spin-polarised): 96 s on 16 vCPUs (AMD EPYC)."]}}